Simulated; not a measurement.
{"formula": "Sr2InAl7", "space_group": "P-4m2", "property": "optical response and colour of a metal", "method": {"name": "r²SCAN", "program": "dft", "known_error": "In our tests on 21 metals, its reflectance near 633 nm missed the measured one by 4 percentage points in the median, but by 19 to 28 in copper, TiN and AuAl₂, and in an earlier test by 38 in VN."}, "notes": ["The spectrum is that of independent particles, without local fields or spin–orbit coupling. The free electrons' damping isn't calculated, but taken as 0.1 eV. The transitions between bands are smeared by 0.1 eV, and their lifetimes, which would smooth peaks and dips, are left out.", "A reflectance is a flat surface's at normal incidence, and the colour is that of its mirror reflection in daylight. They and ε are means over polarisations. The film is free-standing and has that mean ε, and the sunlight is AM1.5G. The sphere is far smaller than the wavelength, and a value for a range is a mean over photon energy.", "The lowest plasmon is taken as the first energy at which ε₁ rises through zero with an ε₂ under 2, or under 5 if that zero is sharp. The strongest peak of energy loss can lie far higher. Over 8 eV ε₁ often grazes zero, so the plasmon can be many eV wide, and another zero could have counted. Its energy hasn't been tested against measurement."], "structure": {"cell": {"a": 4.525, "c": 11.252}, "sites": [["Sr", "2g", 0, 0.5, 0.2551], ["In", "1a", 0, 0, 0], ["Al", "1b", 0.5, 0.5, 0], ["Al", "1c", 0.5, 0.5, 0.5], ["Al", "1d", 0, 0, 0.5], ["Al", "2g", 0, 0.5, 0.6298], ["Al", "2g", 0, 0.5, 0.8607]], "relaxed_in": "r²SCAN", "starting_structure": "a calculated one from the Alexandria database"}, "values": {"unscreened_plasma_energy_of_free_electrons_eV": 4.27, "least_unscreened_plasma_energy_over_polarisations_eV": 2.04, "polarisation_of_plasmon_and_onset": "across c", "lowest_plasmon_eV": 12.49, "interband_onset_eV": null, "reflectance_percent": {"450 nm": 66, "550 nm": 60, "633 nm": 60, "650 nm": 60}, "permittivity_at_633_nm": {"ε1": 3.7, "ε2": 34}, "interband_ε2": {"0.5 eV": 27, "0.75 eV": 19, "1 eV": 19, "1.25 eV": 17, "1.5 eV": 25, "2 eV": 33, "3 eV": 21, "5 eV": 3.7}, "colour_CIELAB": {"L*": 82, "a*": 1, "b*": -4, "C*": 5}, "sunlight_absorbed_by_an_opaque_piece_percent": 39, "daylight_through_a_10_nm_film_percent": 13, "width_of_hyperbolic_range_eV": 0.27, "absorption_of_a_small_sphere_in_water_um2_per_um3": {"400 to 700 nm": 8.6, "700 to 1350 nm": 4.4}, "mean_interband_ε2_from_800_to_2500_nm": 20}, "ground_state": {"method": "r²SCAN", "program": "dft", "energy_above_hull_meV_per_atom": 24, "magnetic_order": "none"}, "notes_on_the_results": {"notes": ["The free electrons' plasma energy is 4.27 eV (5.0 across c and 2.0 along c). The plasmon is given for light polarised across c, where the crystal conducts best. That polarisation's ε₁ first rises through zero at 1.25 eV, but with an ε₂ of 18 that is too damped to count as a plasmon. The lowest zero that is sharp, or has little loss, is the plasmon at 12.49 eV.", "Up to 8 eV, the mean ε₂ of the transitions between bands has a local peak of 35 at 1.8 eV. For light polarised across c, the ε₂ of the transitions between bands is already over 1 at 0.3 eV, the lowest energy that is looked at, so no onset is given. A clear window, in which it stays under 1 just above the plasmon, is looked for only where the plasmon lies under 5 eV.", "Between 0.5 and 5 eV, a small sphere of it in water absorbs with its most prominent peak at 1.24 eV, where its cross-section for each volume is 5.5 μm² per μm³ and ε is −0.38 + 18i for the polarisation that absorbs most. By 5 eV that cross-section has risen further, to 101. The sphere's plasmon needs ε₁ near −3.5 and a small ε₂.", "From 0.58 eV to 0.85 eV the crystal is hyperbolic: ε₁ is negative for one polarisation and positive for another, and in both larger in size than ε₂. The loss matters least at 0.65 eV, where ε is −56 + 36i across c and 17 + 11i along c. Its lower end is set by the positive ε₁, and just beyond it ε is 11 + 12i along c. Its upper end is set by the negative ε₁, and just beyond it ε is −24 + 24i across c."]}, "run_times": {"this_property": ["r²SCAN single point with independent-particle optics (10 atoms, 256 k-points, 128-point k-mesh for the optics, 103 bands, k·p interpolation between the k-points): 86 s on 4 vCPUs (AMD EPYC)."]}}